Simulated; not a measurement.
{"formula": "Zn3(TeO3)2Cl2", "space_group": "C2/m", "property": "effective masses", "method": {"name": "r²SCAN+rVV10 without spin–orbit coupling or phonons, as the bare bands' conductivity masses, averaged over each edge's carriers at 300 K", "program": "The DFT code and BoltzTraP2 26.3.1", "known_error": "In our tests against HSE06 with spin–orbit coupling, r²SCAN's mean masses were 8% off for the electrons of 12 semiconductors and 13% off for the holes of nine, which were mostly too light."}, "notes": ["The layers lie in the ab plane.", "A carrier's mass is the harmonic mean over directions.", "The distance to the next band is the least at one k-point, among the states within 0.1 eV of the edge.", "Coordinates of k are in the reciprocal axes of the conventional cell.", "The remaining notes are on the crystal's structure and ground state.", "The gap in r²SCAN+rVV10 is typically 20 to 30% too narrow, by our tests."], "values": {"electron_mass_mₑ": 0.82, "electron_masses_by_direction_mₑ": {"along b": 0.55, "normal to the ab plane": 0.87, "along a": 1.4}, "electron_mass_within_layers_mₑ": 0.8, "electron_density_of_states_mass_mₑ": 1.3, "effective_density_of_conduction_states_at_300_K_per_cm3": 3.9e+19, "conduction_bottom_at": "near k = (0, 0.37, 0)", "distance_to_the_next_conduction_band_eV": 0.8, "hole_mass_mₑ": 1.9, "hole_masses_by_direction_mₑ": {"along b": 0.76, "at 10° from [10−1]": 4.5, "at 2° from [101]": 25}, "hole_mass_within_layers_mₑ": 1.4, "hole_density_of_states_mass_mₑ": 4.8, "effective_density_of_valence_states_at_300_K_per_cm3": 2.6e+20, "valence_top_at": "near k = (0.01, 0.43, −0.01)", "distance_to_the_next_valence_band_eV": 0.27}, "structure": {"cell": {"a": 9.338, "b": 6.47, "c": 7.762, "beta": 109.85}, "sites": [["Zn", "2a", 0, 0, 0], ["Zn", "4i", 0.4249, 0, 0.1499], ["Te", "4i", 0.1575, 0, 0.7232], ["Cl", "4i", 0.2764, 0, 0.3455], ["O", "4i", 0.3614, 0, 0.8679], ["O", "8j", 0.0835, 0.1933, 0.8552]], "relaxed_in": "r²SCAN+rVV10", "starting_structure": "a calculated one from the Open Quantum Materials Database"}, "ground_state": {"method": "r²SCAN+rVV10", "program": "dft", "energy_above_hull_meV_per_atom": 46, "magnetic_order": "none"}, "run_times": {"this_property": ["r²SCAN+rVV10 single point with band energies, 5 runs (13 atoms, 48 k-points): from 8 s (bands at 278 k-points) to 23 s (bands at 253 k-points) on 16 vCPUs (Intel Xeon), summing to 68 s.", "r²SCAN+rVV10 single point with band energies (13 atoms, 48 k-points, bands at 2 k-points): 12 s on 4 vCPUs (Intel Xeon).", "BoltzTraP2, band interpolation and Boltzmann transport (13 atoms, 3 bands, 587 irreducible k-points): 7 s on 4 vCPUs (AMD EPYC).", "Together these used 19 vCPU-minutes."]}}